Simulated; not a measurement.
{"formula": "K3Fe2O4", "space_group": "Fdd2", "property": "surface energy and band edges", "of": {"face": "(1 1 1)", "terminations": ["K, with Fe at 0.29 Å and 3 O at 0.67 Å beneath it as cut", "O, with K at 0.47 Å, Fe at 0.74 Å and O at 1.42 Å beneath it as cut"]}, "method": {"name": "r²SCAN+U (U = 2.5 eV on Fe) on a slab", "program": "dft"}, "notes": ["The cut breaks 10.6 K–O (2.65 to 2.99 Å) and 5.3 Fe–O (1.91 to 2.06 Å) bonds per nm², for the two new faces together.", "The slab's two sides differ, so its energy and stress are their means, and any pair of numbers is in the order of the terminations.", "In the slab, the orbitals that have a U started from the crystal's own filling. The free atoms were slightly shaken. The outer ions' other fillings weren't searched, and one may lie lower.", "The slab is bare and stoichiometric. A learned potential (PET-OMat) chose its cut and starting positions, from which r²SCAN+U relaxed it, with its middle held.", "The remaining notes are on the crystal's structure and ground state.", "In our tests on oxides, the gap in r²SCAN with a U missed measured ones by 0.5 eV on average, and was about as often too wide as too narrow.", "r²SCAN+U can choose the wrong magnetic order, or give one to a crystal that really has none.", "With a U, an order of the d orbitals can distort a crystal far more than it really does."], "caution": "Some of these results are doubtful; see the notes after them.", "values": {"mean_surface_energy_J_per_m2": null, "ionisation_energy_eV": null, "electron_affinity_eV": null}, "structure": {"cell": {"a": 5.985, "b": 11.438, "c": 16.758}, "sites": [["K", "8a", 0, 0, 0], ["K", "8a", 0, 0, 0.218], ["K", "8a", 0, 0, 0.606], ["Fe", "8a", 0, 0, 0.414], ["Fe", "8a", 0, 0, 0.8001], ["O", "16b", 0.0159, 0.1825, 0.1121], ["O", "16b", 0.1201, 0.1188, 0.7343]], "relaxed_in": "r²SCAN+U (U = 2.5 eV on Fe)", "starting_structure": "a measured one from the Crystallography Open Database", "slab": {"atoms": 54, "thickness_A": 15.2, "surface_cell": {"a": 6.45, "b": 8.9, "gamma": 81.0}}}, "ground_state": {"method": "r²SCAN+U", "program": "dft", "energy_above_hull_meV_per_atom": 36, "magnetic_order": "ferrimagnetic"}, "notes_on_the_results": {"notes": ["Those differ slightly, which adds to the error of any difference between the runs, and can by itself fail a check.", "The slab, or the cell that it's set against, may not have kept the crystal's state of spins and orbitals. So its figures are unreliable, and none is given as a value.", "The remaining notes are on the crystal's structure and ground state.", "The crystal's relaxation began in space group Fddd with 18 atoms in the primitive cell, and didn't keep that symmetry.", "The lowest calculated mixture of competing phases rests on the fitted energy of Fe, with which that metal's compounds are usually off by 0.1 eV for each of its atoms, and seldom by over 0.3. Alloys and other metal-rich compounds of Fe are left out in r²SCAN+U, and one of them might lower the mixture."], "on_the_method": {"known_error": "None applies, since it gives no value."}}, "run_times": {"this_property": ["The learned potential PET-OMat, first guess at the structure, which DFT may not use (18 atoms): 8 s on 4 vCPUs (Intel Xeon).", "The learned potential PET-OMat, screening and relaxations of candidate slabs, 4 runs: from 1.8 min (at most 96 atoms, 1 face) to 6.8 min (at most 96 atoms, 14 faces) on 16 vCPUs (AMD EPYC), summing to 16 min.", "r²SCAN+U single point, with its SCF unconverged, 4 runs (spin-polarised, cell with vacuum): from 27 min (72 atoms, 12 k-points) to 78 min (90 atoms, 8 k-points) on 16 vCPUs, summing to 3.2 h.", "r²SCAN+U single point (72 atoms, 12 k-points, spin-polarised, cell with vacuum): 86 min on 32 vCPUs (Intel Xeon).", "r²SCAN+U single point, 2 runs (spin-polarised, cell with vacuum): 3.2 min (36 atoms, 20 k-points) and 25 min (90 atoms, 8 k-points) on 16 vCPUs.", "r²SCAN+U single point, 3 runs (18 atoms, spin-polarised): from 53 s (48 k-points) to 76 s (60 k-points) on 4 vCPUs (Intel Xeon), summing to 3.4 min.", "r²SCAN+U single point, 6 runs (spin-polarised): from 27 s (18 atoms, 120 k-points) to 44 min (72 atoms, 63 k-points, cell with vacuum) on 16 vCPUs, summing to 64 min.", "r²SCAN+U single point (72 atoms, 63 k-points, spin-polarised, cell with vacuum): 12 min on 32 vCPUs (AMD EPYC).", "r²SCAN+U relaxation in a fixed cell, 3 runs (spin-polarised): from 47 s (18 atoms, 60 k-points, 8 steps) to 3.9 min (54 atoms, 6 k-points, cell with vacuum, 9 steps) on 16 vCPUs, summing to 6.0 min.", "r²SCAN+U single point, out of memory, 2 runs (90 atoms, 8 k-points, spin-polarised, cell with vacuum): 6 s each on 16 vCPUs (AMD EPYC).", "r²SCAN+U single point, unfinished (90 atoms, 60 k-points, spin-polarised, cell with vacuum): 34 min on 32 vCPUs (Intel Xeon).", "r²SCAN+U relaxation in a fixed cell (36 atoms, 6 k-points, spin-polarised, cell with vacuum, 7 steps): 12 min on 16 vCPUs (Intel Xeon).", "r²SCAN+U single point with band energies (18 atoms, 24 k-points, bands at 1 k-point, spin-polarised): 26 s on 4 vCPUs (Intel Xeon).", "HSE06 single point with band energies (18 atoms, 24 k-points, bands at 1 k-point, spin-polarised): 87 s on 16 vCPUs (AMD EPYC).", "Together these used 155 vCPU-hours.", "These runs were for 5 cuts of its faces together."]}}